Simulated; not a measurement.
{"formula": "HfVSi2O7", "space_group": "C2", "property": "lattice thermal conductivity", "of": {"temperature_K": 300}, "method": {"name": "the phonons' Boltzmann equation with three-phonon, four-phonon and isotope scattering but none by spins, and wave-like tunnelling between branches, on forces from r²SCAN+U", "program": "The DFT code, phono3py 4.13 and FourPhonon 1.3, with our own scripts for the force constants", "known_error": "In our test of r²SCAN near 300 K on 44 crystals that are bonded in three dimensions, it lay typically 13% above single crystals' measured values and 50% above polycrystals', and one in ten was off by a factor of 2. None of those was a metal or a magnet, or held hydrogen."}, "notes": ["The crystal is taken as perfectly ordered, and any mixing of its elements on one kind of site, as in a solid solution, would usually lower the conductivity, and greatly if their masses differ widely.", "The conductivity is a mean over directions, for the perfect lattice as it is at 0 K, whether or not that survives to this temperature.", "The force constants were fitted to the forces in 70 randomly displaced supercells, with Born charges found by perturbation theory with PBEsol+U, on the crystal as relaxed in that, with a U of 2.4 eV on V.", "The forces are those of the antiferromagnetic state that was calculated, at 0 K. Heat that the spins carry is left out, and so is their scattering of phonons. That scattering would lower the lattice's part, above all where the spins are disordered. In our test at 300 K, MnF₂, MnO and MnTe, and NiO and Fe₂O₃ with a U, came out at 0.7 to 1.4 times their measured conductivities, but Cr₂O₃ at 3.4 times.", "The strongest bonds set the cubic forces' share, which says little of a loosely held atom.", "The carriers' medians are weighted by the heat that each mode carries, and that of the free path needn't be the product of the other two. These medians follow whichever modes still carry the heat, so more scattering can raise them.", "Branches are counted from the lowest at each wavevector.", "The phonons' mesh has 770 wavevectors, and a listed mode's share of the heat is that of all its equivalent wavevectors together. The modes nearest Γ also stand for the longer waves that the mesh misses, so their shares, and those of the lowest frequencies, depend on the mesh.", "Tunnelling between branches is in the conductivity, and is left out of the shares of the heat and of the medians.", "An element's sites are numbered in the order in which the structure lists them.", "The heat capacity and the diffusivity too are the vibrations' alone.", "Wavevectors q are in the reciprocal axes of the conventional cell. After ≡ comes the shortest equivalent one.", "The values leave out spin–orbit coupling.", "The remaining notes are on the crystal's structure and ground state.", "In our tests on oxides, the gap in r²SCAN with a U missed measured ones by 0.5 eV on average, and was about as often too wide as too narrow.", "r²SCAN+U can choose the wrong magnetic order, or give one to a crystal that really has none."], "values": {"conductivity_W_per_m_K": 7.4, "conductivity_by_axis_W_per_m_K": {"a": 6.5, "b": 7.7, "c": 7.8}, "principal_conductivities_W_per_m_K": [6.4, 7.7, 8.2], "isotopically_pure_conductivity_W_per_m_K": 7.4, "conductivity_in_100_nm_grains_W_per_m_K": 4.3, "conductivity_by_axis_within_one_100_nm_grain_W_per_m_K": {"a": 4.2, "b": 4.1, "c": 4.6}, "frequency_below_which_heat_is_carried_in_100_nm_grains_cm-1": {"50%": 80, "90%": 284}, "percent_of_heat_by_the_lowest_three_branches_in_100_nm_grains": 79, "lattice_thermal_diffusivity_mm2_per_s": 3.1, "isochoric_heat_capacity_MJ_per_m3_K": 2.39, "heat_carriers": {"median_free_path_nm": 59, "median_speed_km_per_s": 3.4, "median_lifetime_ps": 15, "percent_of_heat_capacity_that_carries_half_the_heat": 0.58}, "frequency_below_which_heat_is_carried_cm-1": {"50%": 62, "90%": 178}, "percent_of_heat_by_frequency_cm-1": {"0 to 50": 36, "50 to 100": 44, "100 to 150": 9, "150 to 200": 2, "200 to 250": 3, "250 to 300": 1, "300 to 350": 2, "over 350": 3}, "percent_of_heat_by_branch": {"1": 40, "2": 31, "3": 17, "4": 1, "5": 1, "6": 1, "7 to 33": 10}, "modes_that_carry_the_most_heat": [{"branch": 1, "at": "q = (0, 1/5, 1/11)", "equivalent_wavevectors": 4, "frequency_cm-1": 31, "speed_km_per_s": 3.1, "lifetime_ps": 140, "percent_of_heat": 5.0}, {"branch": 1, "at": "q = (1/7, 1/5, 0)", "equivalent_wavevectors": 4, "frequency_cm-1": 36, "speed_km_per_s": 3.6, "lifetime_ps": 82, "percent_of_heat": 3.9}, {"branch": 2, "at": "q = (1/7, 0, −1/11)", "equivalent_wavevectors": 2, "frequency_cm-1": 33, "speed_km_per_s": 3.7, "lifetime_ps": 110, "percent_of_heat": 3.1}, {"branch": 3, "at": "q = (0, 0, 1/11)", "equivalent_wavevectors": 2, "frequency_cm-1": 46, "speed_km_per_s": 6.8, "lifetime_ps": 32, "percent_of_heat": 2.8}, {"branch": 2, "at": "q = (0, 0, 1/11)", "equivalent_wavevectors": 2, "frequency_cm-1": 30, "speed_km_per_s": 4.4, "lifetime_ps": 77, "percent_of_heat": 2.8}, {"branch": 2, "at": "q = (0, 1/5, 0)", "equivalent_wavevectors": 2, "frequency_cm-1": 36, "speed_km_per_s": 4.6, "lifetime_ps": 53, "percent_of_heat": 2.6}, {"branch": 3, "at": "q = (0, 1/5, 0)", "equivalent_wavevectors": 2, "frequency_cm-1": 51, "speed_km_per_s": 6.2, "lifetime_ps": 27, "percent_of_heat": 2.4}, {"branch": 1, "at": "q = (1/7, 0, 0)", "equivalent_wavevectors": 2, "frequency_cm-1": 28, "speed_km_per_s": 4.0, "lifetime_ps": 66, "percent_of_heat": 2.3}], "heat_capacity_weighted_anharmonic_linewidth_percent_of_frequency": 1.8, "cubic_forces_at_classical_thermal_displacements_percent_of_harmonic": 14, "four_phonon_percent_of_heat_carrying_phonons_scattering": 14, "tunnelling_percent_of_conductivity": 4}, "structure": {"cell": {"a": 6.549, "b": 8.505, "c": 4.71, "beta": 102.14}, "sites": [["Hf", "2a", 0, 0, 0], ["V", "2a", 0, 0.3754, 0], ["Si", "4c", 0.2219, 0.6847, 0.4091], ["O", "2b", 0, 0.6733, 0.5], ["O", "4c", 0.1119, 0.1847, 0.2809], ["O", "4c", 0.2226, 0.8441, 0.2149], ["O", "4c", 0.2504, 0.0303, 0.7838]], "relaxed_in": "r²SCAN+U (U = 1 eV on V)", "starting_structure": "a calculated one from the Open Quantum Materials Database"}, "ground_state": {"method": "r²SCAN+U", "program": "dft", "energy_above_hull_meV_per_atom": 48, "magnetic_order": "antiferromagnetic"}, "notes_on_the_results": {"notes": ["The direction of the lowest principal value lies 15° from a.", "The conductivity would be 19% higher without four-phonon scattering, and unchanged in the relaxation-time approximation.", "Our own correction for the longest sound waves, which phono3py's mesh samples poorly, gives 16% of the conductivity.", "The grains' walls are taken to scatter every phonon. The conductivity in grains includes 0.27 W/(m K) of tunnelling, which was calculated again with the walls' scattering added to the modes' widths. The values by axis within one grain include tunnelling.", "Tunnelling isn't calculated again for the mean values without four-phonon scattering and with one isotope of each element, but is held at 0.26 W/(m K).", "By the fitted force constants, the lowest optical mode at Γ is 138 cm⁻¹, moving the atoms mostly along b, with 84% of its kinetic energy on O (65% on O1 and 13% on O3) and 10% on Hf; and the lowest mode of the waves that double the cell, at q = (1, 0, 1/2) ≡ (0, 1, 1/2), is 65 cm⁻¹, with 50% of its kinetic energy on O (29% on O1 and 14% on O3) and 34% on Hf. A mode can be low because its atoms are heavy, so these shares needn't show which atom is held most loosely.", "A separate calculation of its harmonic spectrum, by frozen waves, found no imaginary mode at its own wavevectors."]}, "run_times": {"this_property": ["Drawing of randomly displaced supercells: 3 s on 4 vCPUs (AMD EPYC).", "r²SCAN+U single point, 74 runs (spin-polarised): from 12 s (66 atoms, 4 k-points) to 59 s (110 atoms, 2×2×2 k-mesh) on 16 vCPUs (AMD EPYC), summing to 33 min.", "PBEsol+U single point (22 atoms, 36 k-points, spin-polarised): 25 s on 4 vCPUs (AMD EPYC).", "PBEsol+U single point (22 atoms, 144 k-points, spin-polarised): 27 s on 16 vCPUs (AMD EPYC).", "PBEsol+U relaxation (22 atoms, 36 k-points, spin-polarised, 5 steps): 18 s on 16 vCPUs (AMD EPYC).", "PBEsol+U single point with band energies, 2 runs (22 atoms, 144 k-points, spin-polarised): 21 s (bands at 15 k-points) and 42 s (bands at 107 k-points) on 16 vCPUs (AMD EPYC).", "PBEsol+U DFPT permittivity and Born charges with their ground state (22 atoms, 60 k-points, further k-points of its own for the field's response, spin-polarised): 66 s on 16 vCPUs (AMD EPYC).", "phono3py and FourPhonon, phonon Boltzmann transport with three-phonon scattering and randomly sampled four-phonon processes, after a fit of force constants to given forces (11 atoms, 770 three-phonon q-points): 6.3 min on 16 vCPUs (AMD EPYC).", "Together these used 11 vCPU-hours."]}}